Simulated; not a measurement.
{"formula": "FeCo3", "space_group": "P6_3/mmc", "property": "magnetic moments under pressure", "method": {"name": "r²SCAN, from cells of slightly less and more volume with the shape and atoms relaxed, at 0 K", "program": "dft", "known_error": "In our tests of r²SCAN on three strongly magnetic metals, the net moment's fall with pressure was within 12% of the measured one in two of them, but three times too small in YFe₂, and in 29 crystals whose d ln m/d ln V was 1 or more, another meta-GGA found no magnetic order in half, and typically differed by a factor of two in the rest."}, "notes": ["The remaining notes are on the crystal's structure and ground state.", "r²SCAN puts the magnetic metals Cr, Fe and Co too low in energy beside many of their compounds, so one that has been made can seem unstable, most of all where that element is among its competing phases.", "r²SCAN can give a metal moments that are too large, or that the real one lacks, and can choose the wrong order."], "caution": "Some of these results are doubtful; see the notes after them.", "values": {"log_moment_slope_with_log_volume": 0.72, "hydrostatic_bulk_modulus_GPa": 174}, "structure": {"cell": {"a": 4.94, "c": 4.188}, "sites": [["Fe", "2c", "1/3", "2/3", 0.25], ["Co", "6h", 0.8338, 0.6676, 0.25]], "relaxed_in": "r²SCAN", "starting_structure": "a calculated one from the Open Quantum Materials Database"}, "ground_state": {"method": "r²SCAN", "program": "dft", "energy_above_hull_meV_per_atom": 169, "magnetic_order": "ferromagnetic"}, "notes_on_the_results": {"notes": ["With 2% less and more volume (steps of 0.02 in ln V), and the shape and atoms relaxed, in the same magnetic order, the pressure changes by +3.54 and −3.43 GPa, which is a bulk modulus of 174 GPa. Each 1% of volume changes a by 0.22% and c by 0.56%.", "The integral of the spin density's size, which is 2.33 μB per atom, changes by −1.62% when squeezed and by +1.27% when stretched, so d ln m/d ln V is 0.72. The net moment changes by −0.155 and +0.113 μB per formula unit.", "A small strain leads to a lower energy, so the structure may be unstable, and these results are for it with its symmetry kept.", "The remaining notes are on the crystal's structure and ground state.", "Another structure of this formula, one from the Materials Project in space group Pm-3m, lies 72 meV per atom below the crystal."]}, "run_times": {"this_property": ["r²SCAN relaxation in a fixed cell, 5 runs (8 atoms, 1,200 k-points, spin-polarised): from 7 s (1 step) to 30 s (3 steps) on 16 vCPUs, summing to 65 s."]}}